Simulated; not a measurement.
{"formula": "Y5Sc3S8", "space_group": "R-3m", "property": "plasma frequency and Fermi velocity", "method": {"name": "r²SCAN", "program": "The DFT code and BoltzTraP2 26.3.1", "known_error": "In our tests on 28 metals, its plasma frequencies missed the measured ones by 13% in the median and were mostly too high, most of all in the magnets Fe and FeSn, at 1.7 and 2.6 times the measured."}, "notes": ["BoltzTraP2 interpolated the bands from 10425 irreducible k-points. The sums over the Fermi surface are at 300 K, without spin–orbit coupling. The plasma frequency is Drude's, unscreened. All electrons are taken to have one mean free path λ, which isn't calculated. Correlations that make electrons heavier are left out."], "structure": {"cell": {"a": 7.66, "c": 18.738}, "sites": [["Y", "3a", 0, 0, 0], ["Y", "3b", 0, 0, 0.5], ["Y", "9d", 0.5, 0, 0.5], ["Sc", "9e", 0.5, 0, 0], ["S", "6c", 0, 0, 0.2554], ["S", "18h", 0.163, 0.837, 0.587]], "relaxed_in": "r²SCAN", "starting_structure": "a calculated one from the Alexandria database"}, "values": {"plasma_frequency_eV": 5.94, "rms_fermi_velocity_1e5_m_per_s": 7.46, "resistivity_times_mean_free_path_1e-16_ohm_m2": 10.9, "lowest_plasma_frequency_eV": 5.93, "highest_plasma_frequency_eV": 5.98, "resistivity_times_mean_free_path_along_best_axis_1e-16_ohm_m2": 10.9, "resistivity_times_mean_free_path_along_worst_axis_1e-16_ohm_m2": 11.0}, "ground_state": {"method": "r²SCAN", "program": "dft", "energy_above_hull_meV_per_atom": 24, "magnetic_order": "none"}, "notes_on_the_results": {"notes": ["The plasma frequency is 5.93 eV in the ab plane and 5.98 along c, with a root mean square of 5.94. On their own k-mesh, these sums have 0.48 states per eV and atom at the Fermi level.", "The resistivity times λ is 11.0 × 10⁻¹⁶ Ω m² in the ab plane and 10.9 along c, with a harmonic mean of 10.9."]}, "run_times": {"this_property": ["r²SCAN single point with band energies, 22 runs (16 atoms, 5×5×5 k-mesh): from 9 s (bands at 32 k-points) to 68 s (bands at 1,304 k-points) on 16 vCPUs (AMD EPYC), summing to 14 min.", "BoltzTraP2, band interpolation and Boltzmann transport, 5 runs (16 atoms): from 5 s (8 bands, 32 irreducible k-points) to 15 s (10 bands, 1,313 irreducible k-points) on 4 vCPUs (Intel Xeon), summing to 41 s.", "BoltzTraP2, band interpolation and Boltzmann transport, 2 runs (16 atoms, 10 bands): 50 s (3,588 irreducible k-points) and 7.6 min (10,425 irreducible k-points) on 32 vCPUs (AMD EPYC).", "Together these used 8.4 vCPU-hours."]}}